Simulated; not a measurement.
{"formula": "NiCu2Zn", "space_group": "I-4m2", "property": "Bader charges", "method": {"name": "r²SCAN, with Bader's analysis of the density", "program": "our DFT code", "known_error": "In our tests on over 100 crystals, our DFT code's and VASP's mean charges of an element differed by 0.01 e in the median, and by about 0.3 e at most, in perchlorates, where our DFT code's match a calculation with all the electrons."}, "notes": ["A Bader charge is not an oxidation state: in a salt it's usually smaller, and in an alloy it also counts how the atoms share the space.", "Our own script averages the atoms' charges, and gives any maximum of the density on a bond between two like atoms of a non-metal or metalloid to those atoms.", "Electrons between the atoms, as in an electride, count as an atom's unless the density has a maximum there."], "caution": "The crystal's structure or ground state is in some doubt; see the notes after the results.", "structure": {"cell": {"a": 3.632, "c": 6.988}, "sites": [["Ni", "2a", 0, 0, 0], ["Cu", "2b", 0, 0, 0.5], ["Cu", "2c", 0, 0.5, 0.25], ["Zn", "2d", 0, 0.5, 0.75]], "relaxed_in": "r²SCAN", "starting_structure": "a calculated one from the Alexandria database"}, "values": {"mean_charges_e": {"Ni": -0.16, "Cu": -0.05, "Zn": 0.26}, "mean_basin_volumes_Å3": {"Ni": 11.9, "Cu": 11.5, "Zn": 11.2}}, "ground_state": {"method": "r²SCAN", "program": "our DFT code", "energy_above_hull_meV_per_atom": 27, "magnetic_order": "none"}, "notes_on_the_results": {"notes": ["The remaining notes are on the crystal's structure and ground state.", "Another structure of this formula, a measured one (COD 2310325) in space group P4/mmm, lies 21 meV per atom below the crystal."]}, "run_times": {"this_property": ["Our DFT code, r²SCAN single point with Bader charges (4 atoms, 4,800 k-points): 45 s on 4 vCPUs (AMD EPYC)."]}}